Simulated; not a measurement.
{"formula": "TiNi5Ge", "space_group": "P4/mmm", "property": "relaxed structure and formation energy", "method": {"name": "r²SCAN", "program": "dft", "known_error": "On alloys and other crystals with few anions or none in our tests, it missed measured formation enthalpies by 0.05 eV per atom and volumes by 1.5% on average. Its competing phases and elements may have used any of our builds. Put on one zero, their energies agreed within 0.13 meV per atom in nine of ten, but about one magnetic run in fifty ended in another state."}, "notes": ["A learned potential took the relaxation's first steps, and DFT finished it. No distortion of lower symmetry was looked for, except any that an order of spins or orbitals brings, so the crystal may be unstable against one.", "The hull is built from a list of measured and predicted phases of these elements, in the same method. Most of those were relaxed by a learned potential and then loosely by DFT, which in a few left the potential's cell as it was.", "In our tests the cohesive energies of 22 transition metals missed by 0.4 eV per atom on average, and a compound carries its elements' errors in proportion.", "The states at the Fermi level are averaged over about 0.1 eV.", "A label such as Ni1 counts that element's sites, in the structure's order.", "The formation energy is relative to ω-Ti (lower in r²SCAN than its usual form), ferromagnetic fcc Ni and diamond Ge.", "Our list of phases has no other structure of this formula, so none was compared."], "structure": {"cell": {"a": 3.632, "c": 6.442}, "sites": [["Ti", "1a", 0, 0, 0], ["Ni", "1c", 0.5, 0.5, 0], ["Ni", "4i", 0, 0.5, 0.2703], ["Ge", "1d", 0.5, 0.5, 0.5]], "relaxed_in": "r²SCAN", "before_relaxation": {"source": "a calculated one from the Alexandria database", "space_group": "P4/mmm", "cell": {"a": 3.673, "c": 6.508}, "sites": [["Ti", "1a", 0, 0, 0], ["Ni", "1c", 0.5, 0.5, 0], ["Ni", "4i", 0, 0.5, 0.27], ["Ge", "1d", 0.5, 0.5, 0.5]]}}, "values": {"formation_energy_eV_per_atom": -0.325, "energy_above_hull_meV_per_atom": 64, "cohesive_energy_eV_per_atom": 4.87, "band_gap_eV": 0.0, "states_at_fermi_level_per_eV_per_atom": 0.2, "unenhanced_sommerfeld_coefficient_mJ_per_K2_per_mol_of_atoms": 0.47, "density_g_per_cm3": 8.09, "volume_Å3_per_atom": 12.14, "magnetic_order": "none", "dimensions_of_bonding": 3, "is_polar": false, "nearest_neighbours_Å": {"Ni–Ge": 2.34, "Ni–Ni": 2.52, "Ti–Ni": 2.52}, "neighbours": {"Ti": "12 Ni (8 at 2.52 and 4 at 2.57 Å) [cuboctahedron]", "Ni1": "8 Ni at 2.52 Å and 4 Ti at 2.57 Å [cuboctahedron]", "Ni2": "2 Ge at 2.34 Å, 2 Ti at 2.52 Å and 7 Ni (2 at 2.52, 4 at 2.57 and 1 at 2.96 Å)", "Ge": "8 Ni at 2.34 Å [cube]"}, "shortest_distances_of_other_pairs_Å": {"Ti–Ti": 3.63, "Ge–Ge": 3.63}, "lowest_mixture_of_other_formulas": [{"formula": "Ni3Ge", "space_group": "Pm-3m", "share_of_atoms": 0.457, "formation_energy_eV_per_atom": -0.244, "structure_is_from": "the Materials Project"}, {"formula": "TiNi3", "space_group": "P6_3/mmc", "share_of_atoms": 0.457, "formation_energy_eV_per_atom": -0.465, "structure_is_from": "the Materials Project"}, {"formula": "TiNiGe", "space_group": "F-43m", "share_of_atoms": 0.086, "formation_energy_eV_per_atom": -0.749, "structure_is_by_analogy": true}], "energy_above_that_mixture_meV_per_atom": 64}, "notes_on_the_results": {"notes": ["No lower state came from starting with parallel spins.", "Its electrons could fill whole bands, but these overlap the next by at least 1.54 eV."]}, "run_times": {"relaxation_and_ground_state": ["The learned potential PET-OMat, first guess at the structure, which DFT may not use (7 atoms): 10 s on 4 vCPUs (AMD EPYC).", "r²SCAN single point, 5 runs (7 atoms): from 7 s (384 k-points, light settings) to 13 s (384 k-points, spin-polarised, light settings) on 4 vCPUs (AMD EPYC), summing to 52 s.", "r²SCAN relaxation (7 atoms, 400 k-points, 7 steps): 17 s on 4 vCPUs (AMD EPYC).", "r²SCAN single point with band energies (7 atoms, 512 k-points, bands at 233 k-points): 20 s on 4 vCPUs (AMD EPYC).", "Together these used 6.6 vCPU-minutes."]}}